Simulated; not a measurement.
{"formula": "VFe4Ga", "space_group": "C2/m", "property": "plasma frequency and Fermi velocity", "method": {"name": "r²SCAN", "program": "The DFT code and BoltzTraP2 26.3.1", "known_error": "In our tests on 28 metals, its plasma frequencies missed the measured ones by 13% in the median and were mostly too high, most of all in the magnets Fe and FeSn, at 1.7 and 2.6 times the measured."}, "notes": ["BoltzTraP2 interpolated the bands from 853 irreducible k-points. The sums over the Fermi surface are at 300 K, without spin–orbit coupling. The plasma frequency is Drude's, unscreened. All electrons are taken to have one mean free path λ, which isn't calculated. Correlations that make electrons heavier are left out.", "These are the figures of the magnetic order that is given, and can change much with that order.", "The remaining notes are on the crystal's structure and ground state.", "r²SCAN puts the magnetic metals Cr, Fe and Co too low in energy beside many of their compounds, so one that has been made can seem unstable, most of all where that element is among its competing phases.", "r²SCAN can give a metal moments that are too large, or that the real one lacks, and can choose the wrong order."], "structure": {"cell": {"a": 8.955, "b": 2.951, "c": 5.895, "beta": 108.7}, "sites": [["V", "2a", 0, 0, 0], ["Fe", "4i", 0.3259, 0, 0.6697], ["Fe", "4i", 0.3322, 0, 0.1615], ["Ga", "2c", 0, 0, 0.5]], "relaxed_in": "r²SCAN", "starting_structure": "a calculated one from the Alexandria database"}, "values": {"plasma_frequency_eV": 3.68, "rms_fermi_velocity_1e5_m_per_s": 3.29, "resistivity_times_mean_free_path_1e-16_ohm_m2": 14.0, "lowest_plasma_frequency_eV": 3.28, "highest_plasma_frequency_eV": 4.05, "resistivity_times_mean_free_path_along_best_axis_1e-16_ohm_m2": 12.4, "resistivity_times_mean_free_path_along_worst_axis_1e-16_ohm_m2": 17.3, "spin_polarisation_of_current_percent": 55}, "ground_state": {"method": "r²SCAN", "program": "dft", "energy_above_hull_meV_per_atom": 46, "magnetic_order": "ferrimagnetic"}, "notes_on_the_results": {"notes": ["The plasma frequency is 4.05 eV at 6° from c, 3.68 along b and 3.28 at 6° from the normal to the bc plane, with a root mean square of 3.68.", "The resistivity times λ is 12.4 × 10⁻¹⁶ Ω m² at 8° from c, 13.2 along b and 17.3 at 8° from the normal to the bc plane, with a harmonic mean of 14.0.", "The mean plasma frequency is 3.25 eV for the majority spin and 1.74 eV for the minority spin, which add in squares. In these sums the two spins have 0.26 and 0.33 states per eV and atom, with root-mean-square velocities of 4.37 and 2.08 × 10⁵ m/s. With one relaxation time, the current's spin polarisation is 55%, in favour of the majority spin."]}, "run_times": {"this_property": ["r²SCAN single point with band energies, 4 runs (6 atoms, 1,152 k-points, spin-polarised): from 11 s (bands at 427 k-points) to 15 s (bands at 262 k-points) on 16 vCPUs (AMD EPYC), summing to 51 s.", "BoltzTraP2, band interpolation and Boltzmann transport, 2 runs (6 atoms, 12 bands): 11 s (262 irreducible k-points) and 20 s (853 irreducible k-points) on 4 vCPUs (AMD EPYC).", "Together these used 16 vCPU-minutes."]}}